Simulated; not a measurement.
{"fragment": "(CH3)3CNH", "formula": "C4H10N", "face": "hexagonal MoSi₂(10-11)", "about": "Part of a network of reactions for the thermal atomic layer deposition of MoSi2 on itself. The slab was cut from the crystal at rev-vdW-DF2's lattice (a = 4.612, c = 6.600 Å), and is 6.8 Å thick, with its lowest 45% of atoms held and Si outermost. In rev-vdW-DF2 it had the lowest surface energy, by only 0.7%, of 24 endings of 6 low-index faces that aren't polar, each in its smallest cell, at chemical potentials midway between those of the film's equilibria with its two neighbouring solids. In rev-vdW-DF2's tests of this slab with Cl, CO and an adatom, a finer k-mesh than the energies' moved an energy of adsorption by up to 0.02 eV (1.5%), a wider cell (where the site was the same) by 0.02 eV (1.3%), and more held layers by 0.03 eV (2.0%), where the percentages are of those energies' mean size. The solid MoSi2 of a cycle's reactions is the usual form, against which this one's static energy is +0.028 eV an atom in rev-vdW-DF2. The film is taken to be this form of the crystal, though it may grow in another, or be amorphous.", "method": "Plane-wave PAW DFT. rev-vdW-DF2 made the structures and vibrations, from starts that learned potentials proposed, and r²SCAN+rVV10, optB88-vdW and RPBE are single points on those structures. optB88-vdW is close kin to rev-vdW-DF2, so their agreement shows little, and RPBE has no dispersion, so it binds large fragments too weakly. A star marks what is adsorbed. Each fragment is alone in its cell on a clean face, where a film that grows is crowded and rough. Energies are electronic, with no zero-point energy unless they say so. The slab is Mo18Si42, with its lowest 27 atoms held, in a cell of 1.07 nm² by 25 Å, with a dipole correction. Its k-mesh is 2×2 shifted for structures and 3×3 for energies, which are extrapolated from a Gaussian smearing of 0.2 eV. Each energy had a search for lower electronic states. rev-vdW-DF2's also tested for a magnet, and the other methods have spin only where it found one. Free molecules and solids were relaxed in rev-vdW-DF2 too, in cells and meshes of their own, and each method has one cutoff for them and the slab. Atoms count as bonded within 1.22 times the sum of their covalent radii plus 0.1 Å, and hollows of different stacking aren't told apart. Wavenumbers are with the slab held still, so by the reduced mass the stretch of a bond to one of its atoms is too low, by up to about half where that atom is much the lighter.", "search": "The learned potential PET-MAD relaxed 112 starts, which were made by docking it at random sites. It then tried 96 changes to the lowest. Another learned potential relaxed 144 more starts. DFT relaxed 3 of the proposed structures.", "known_errors": ["Against 9 binding energies of H, O and small molecules on Ru, Rh and Ir, derived from measurements, the mean absolute error was 0.33 eV (29% of the mean size) in rev-vdW-DF2, 0.49 (43%) in r²SCAN+rVV10, 0.33 (29%) in optB88-vdW and 0.29 (25%) in RPBE. In rev-vdW-DF2, all of them were too strong. RPBE's error is mostly that of NH₃ and two alkanes, which it binds too weakly or not at all. In rev-vdW-DF2, 7 differences between them of over 0.2 eV (0.61 on average) were 25% off, and 100% had the right sign. So rev-vdW-DF2 missed our pass mark (0.2 eV and 25%, with differences under 50% off and 85% right in sign). Trends between faces are barely tested. No measured case had a halogen, a precursor or a large ligand, or was on Mo or a compound.", "A random 75 early fragments were searched again, about three times as hard and from another seed. In rev-vdW-DF2 that found a state over 0.1 eV lower (3% of a mean formation energy) in 6 of them, by at most 0.8 eV. The larger ones among them had had about 50 to 65 starts on PET-MAD, where later ones have 112."], "formation_energy_eV": {"reaction": "4 CH4(g) + NH3(g) → (CH3)3CNH* + 4.5 H2(g)", "rev-vdW-DF2": 1.25, "r²SCAN+rVV10": 1.46, "optB88-vdW": 1.18, "RPBE": 3.12, "range": "1.94 eV, 111% of their mean size (0.28 eV without RPBE)", "signs": "agree"}, "in_rev-vdW-DF2": {"bonded": "N to 1 Mo and 1 Si", "bonds_to_the_slab_Å": {"N14–Si(s)": [1.84], "N14–Mo(s)": [2.35]}, "own_bonds_Å": {"C1–C5": 1.52, "C5–C6": 1.53, "C5–C10": 1.54, "C5–N14": 1.52}, "bader_charge_e": -0.71, "bader_charges_e": {"C1": 0.01, "C5": 0.31, "C6": 0.01, "C10": 0.01, "N14": -1.38}, "work_function_eV": {"clean": 5.07, "with_it": 4.3}, "d_band_centre_of_the_bonded_atoms_when_clean_eV": -0.1, "largest_move_of_a_slab_atom_Å": 0.5, "wavenumbers_cm-1": "60 71 97 172 211 229 259 282 302 366 377 463 505 590 743 844 874 900 916 930 1003 1016 1158 1173 1208 1339 1347 1353 1379 1418 1421 1426 1442 1451 1456 2920 2926 2941 2984 2996 3008 3010 3015 3019 3149", "poses_and_their_eV_above_it_on_the_structures_mesh": [["N to 1 Mo and 1 Si", 0.0], ["N to 2 Si", 0.12], ["N to 1 Mo and 1 Si", 0.23]], "structure_Å": "C1 0.00 0.00 2.62; H2 0.47 0.81 2.05; H3 0.17 0.20 3.69; H4 -1.08 0.02 2.44; C5 0.61 -1.35 2.26; C6 2.09 -1.37 2.61; H7 2.56 -2.33 2.33; H8 2.22 -1.24 3.70; H9 2.63 -0.56 2.10; C10 -0.11 -2.47 3.04; H11 -1.19 -2.49 2.80; H12 -0.01 -2.31 4.12; H13 0.31 -3.46 2.79; N14 0.46 -1.66 0.78; H15 1.02 -2.53 0.66; Mo(s) 1.35 -0.64 -1.15; Si(s) -1.18 -2.11 0.09"}, "run_times": ["a search for a fragment's poses with the learned potential PET-MAD (75 atoms): 963 s on 16 vCPUs (Intel Xeon).", "relaxations with a learned potential, and not DFT (75 atoms): 26 s on one shared H100.", "rev-vdW-DF2 relaxation of a slab, 4 runs (60 to 75 atoms): 35 to 296 s each on 16 vCPUs (AMD EPYC, Intel Xeon).", "rev-vdW-DF2 single point on a slab, with a search for lower electronic states, 3 runs (60 to 75 atoms): 21 to 423 s each on 16 vCPUs (AMD EPYC, Intel Xeon).", "r²SCAN+rVV10 single point on a slab, with a search for lower electronic states, 2 runs (60 to 75 atoms): 87 to 94 s each on 16 vCPUs (AMD EPYC, Intel Xeon).", "optB88-vdW single point on a slab, with a search for lower electronic states, 2 runs (60 to 75 atoms): 38 to 53 s each on 16 vCPUs (Intel Xeon).", "RPBE single point on a slab, with a search for lower electronic states, 2 runs (60 to 75 atoms): 22 to 33 s each on 16 vCPUs (AMD EPYC, Intel Xeon).", "rev-vdW-DF2 force constants of an adsorbate by finite differences in the DFT code, 3 runs (75 atoms): 305 to 865 s each on 16 vCPUs (AMD EPYC, Intel Xeon)."]}